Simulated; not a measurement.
{"formula": "As2Se3", "space_group": "P-1", "property": "large polarons", "method": {"name": "r²SCAN+rVV10, by Fröhlich's model and Feynman's solution of it, from the band masses, the Born charges and the vibrations at Γ, with the response to a field in r²SCAN", "program": "dft", "known_error": "In our tests on six simple semiconductors and halides, the electrons' coupling lay within 20% of the value that follows from measurements in five (listed by Devreese, arXiv:cond-mat/0004497) and was half of it in CuCl (whose measured phonon we took from memory), and holes, edges of d or f bands and compounds of Pb, Bi or Po weren't tested."}, "notes": ["Spin–orbit coupling is left out. Where an edge is made of the levels of As or Se, other than s levels, it can change that carrier's mass severalfold, and the other values change with the mass.", "Masses are in electron masses, at the polar phonons' energy from each band edge, and α is the Fröhlich coupling. The model leaves out short-range forces, which can trap a carrier whatever its α.", "Here k is in the reciprocal vectors of the cell that is given.", "The remaining notes are on the crystal's structure and ground state.", "The gap in r²SCAN+rVV10 is typically 20 to 30% too narrow, by our tests."], "caution": "Some of these results are doubtful; see the notes after them.", "structure": {"cell": {"a": 6.063, "b": 9.103, "c": 10.547, "alpha": 102.12, "beta": 102.63, "gamma": 89.73}, "sites": [["As", "2i", 0.0573, 0.1292, 0.1643], ["As", "2i", 0.1786, 0.8173, 0.3373], ["As", "2i", 0.3925, 0.6878, 0.6667], ["As", "2i", 0.3942, 0.3701, 0.8275], ["Se", "2i", 0.0545, 0.2848, 0.8804], ["Se", "2i", 0.0854, 0.0779, 0.3829], ["Se", "2i", 0.2316, 0.3792, 0.2438], ["Se", "2i", 0.2604, 0.4275, 0.6104], ["Se", "2i", 0.3219, 0.7824, 0.8853], ["Se", "2i", 0.4955, 0.881, 0.2551]], "relaxed_in": "r²SCAN+rVV10", "starting_structure": "a guess, made by putting other elements into another crystal's structure, and relaxing or resizing it with learned potentials"}, "values": {"electron_frohlich_coupling": 0.438, "electron_polaron_binding_meV": 9.7, "electron_polaron_mass_m_e": 0.61, "hole_frohlich_coupling": 0.577, "hole_polaron_binding_meV": 13, "hole_polaron_mass_m_e": 1.1, "mean_longitudinal_polar_phonon_meV": 22}, "ground_state": {"method": "r²SCAN+rVV10", "program": "dft", "energy_above_hull_meV_per_atom": 21, "magnetic_order": "none"}, "notes_on_the_results": {"notes": ["ε∞ is 7.61 and ε₀ is 9.06, and 1/ε∞ − 1/ε₀, as a mean over directions, is 0.0206. The longitudinal polar modes that screen most lie between 9 and 33 meV. One mean stands for them only roughly.", "Electrons, at a point near k = (0.36, −0.39, 0): the conductivity mass is 0.55, and α uses ⟨√m⟩² = 0.66. Summed over the polar modes, α is 0.44, and with a mean phonon of 22 meV the length √(ħ/2mω) is 16.2 Å. The polaron is bound by 9.7 meV, and its mass is 0.61. With the band's anisotropy, the coupling is taken to add to the polaron's mass as α = 0.54 would in a round band. By direction and band, the masses run from about 0.28 to 2.1 or more, so one mass stands for them only roughly. Another valley at a point near k = (0.36, 0.44, −0.41), 0.14 eV further from the gap, is left out.", "Holes, at Γ: the conductivity mass is 0.98, and α uses ⟨√m⟩² = 1.2. Summed over the polar modes, α is 0.58, and with a mean phonon of 22 meV the length √(ħ/2mω) is 12.3 Å. The polaron is bound by 12.7 meV, and its mass is 1.1. With the band's anisotropy, the coupling is taken to add to the polaron's mass as α = 0.71 would in a round band. By direction and band, the masses run from about 0.52 to 3.9 or more, so one mass stands for them only roughly.", "The lowest vibration at Γ, at 14 cm⁻¹, is too near zero to tell whether the crystal would distort.", "With so narrow a calculated gap, ε∞ and a light band's mass can be far off, and the polarons' values with them.", "The remaining notes are on the crystal's structure and ground state.", "The crystal lies 21 meV per atom above another structure of this formula, a measured one (COD 9011471) in space group P2_1/c."]}, "run_times": {"this_property": ["r²SCAN+rVV10 finite-difference Γ-point phonons with their ground state (20 atoms, 36 k-points): 13 min on 16 vCPUs (AMD EPYC).", "r²SCAN DFPT permittivity and Born charges with their ground state (20 atoms, 36 k-points, further k-points of its own for the field's response): 2.0 min on 16 vCPUs (AMD EPYC).", "r²SCAN+rVV10 single point with band energies, 6 runs (20 atoms, 24 k-points): from 8 s (bands at 1 k-point) to 72 s (bands at 393 k-points) on 16 vCPUs (AMD EPYC), summing to 2.8 min.", "Together these used 4.7 vCPU-hours."]}}